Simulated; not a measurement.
{"formula": "Ag2SnTe3", "space_group": "Cmc2_1", "property": "Seebeck coefficient against doping and temperature", "of": {"carriers": "holes"}, "method": {"name": "Boltzmann equation at a constant relaxation time, on r²SCAN's bands with spin–orbit coupling and without rVV10", "program": "The DFT code and BoltzTraP2 26.3.1", "known_error": "In our tests on six undoped semimetals at 300 K, it had the wrong sign in four, and missed the measured coefficients by 9 to 177 μV/K. In later tests with the DFT code on ScAs and WSi₂, whose bands overlap by over 1 eV, it had the right signs, and missed their small coefficients by up to 7 μV/K. In our tests on 18 doped crystals with gaps under 1 eV in r²SCAN, it missed 76 measured coefficients by 24 μV/K in the median, and nine in ten by under 100."}, "notes": ["BoltzTraP2 interpolated the bands from 155 k-points that symmetry leaves distinct, and misses further points near the edges by about 3 meV.", "The undoped values hang on the gap, and the coefficient above all on the assumption that electrons and holes have the same relaxation time.", "Each mass is that of one parabolic band with as many holes and the same conductivity or Seebeck coefficient. Those are of the holes alone, and count the undoped crystal's own among them.", "The values without an axis are for grains of all orientations side by side.", "While one sign of carrier conducts, the coefficient depends on how the relaxation time changes with energy, and not on its length. The second set of values has scattering in proportion to the density of states, which in doped crystals missed measurements by more, nearly always falling short, and sometimes had the wrong sign.", "Doping only moves the Fermi level in the static crystal's bands, which is crude at 10²¹ per cm³. Phonon drag and polarons are left out, and whether the crystal can be so doped or so heated isn't calculated.", "The remaining notes are on the crystal's structure and ground state.", "The ground state's two gaps alone don't show whether spin–orbit coupling has inverted the bands.", "r²SCAN+rVV10 puts Cu's and Ag's filled d levels too high, so such a compound's gap is typically 0.6 to 1.1 eV too narrow, and can close.", "With spin–orbit coupling a gap in r²SCAN+rVV10 is usually too narrow, unless the bands are inverted, so it needn't be nearer the real one than the gap without."], "caution": "Some of these results are doubtful; see the notes after them.", "values": {"net_doping_per_cm3": [1e+18, 1e+19, 1e+20, 1e+21], "seebeck_coefficient_microvolt_per_K": {"300 K": [100, 223, 104, 37], "600 K": [-79, 114, 177, 68], "900 K": [-41, 5, 189, 95]}, "seebeck_coefficient_with_scattering_by_density_of_states_microvolt_per_K": {"300 K": [-223, 2, 46, 19], "600 K": [-103, -146, -13, 22], "900 K": [-82, -92, -103, 22]}, "seebeck_coefficient_by_axis_microvolt_per_K": {"a": {"300 K": [7, 236, 110, 12], "600 K": [-154, 22, 163, 38], "900 K": [-148, -112, 129, 70]}, "b": {"300 K": [133, 231, 106, 39], "600 K": [-50, 148, 182, 68], "900 K": [-12, 36, 200, 90]}, "c": {"300 K": [111, 214, 100, 40], "600 K": [-60, 125, 177, 74], "900 K": [-8, 36, 199, 105]}}, "conductivity_over_relaxation_time_1e18_per_ohm_m_s": {"300 K": [0.11, 0.52, 3.9, 25], "600 K": [0.7, 0.7, 3.6, 24], "900 K": [1.9, 1.9, 3.5, 23]}, "conductivity_over_relaxation_time_by_axis_1e18_per_ohm_m_s": {"a": {"300 K": [0.056, 0.22, 1.9, 7.6], "600 K": [0.49, 0.39, 1.6, 7.5], "900 K": [1.3, 1.2, 1.6, 7.2]}, "b": {"300 K": [0.1, 0.53, 4.2, 29], "600 K": [0.65, 0.71, 3.9, 28], "900 K": [1.9, 1.9, 3.8, 26]}, "c": {"300 K": [0.17, 0.8, 5.5, 38], "600 K": [0.97, 1.0, 5.1, 37], "900 K": [2.5, 2.5, 5.0, 35]}}, "undoped_seebeck_coefficient_microvolt_per_K": {"300 K": -135, "600 K": -99, "900 K": -46}, "undoped_seebeck_coefficient_with_scattering_by_density_of_states_microvolt_per_K": {"300 K": -161, "600 K": -97, "900 K": -81}, "undoped_seebeck_coefficient_by_axis_microvolt_per_K": {"a": {"300 K": -179, "600 K": -168, "900 K": -152}, "b": {"300 K": -120, "600 K": -74, "900 K": -17}, "c": {"300 K": -124, "600 K": -81, "900 K": -13}}, "undoped_conductivity_over_relaxation_time_1e18_per_ohm_m_s": {"300 K": 0.15, "600 K": 0.73, "900 K": 1.9}, "undoped_conductivity_over_relaxation_time_by_axis_1e18_per_ohm_m_s": {"a": {"300 K": 0.099, "600 K": 0.52, "900 K": 1.3}, "b": {"300 K": 0.13, "600 K": 0.67, "900 K": 1.9}, "c": {"300 K": 0.22, "600 K": 1.0, "900 K": 2.5}}, "undoped_carriers_of_each_sign_per_cm3": {"300 K": 3.1e+17, "600 K": 4.2e+18, "900 K": 2.2e+19}, "fermi_level_below_the_valence_band_top_eV": {"300 K": [-0.05, 0.01, 0.11, 0.34], "600 K": [-0.11, -0.06, 0.08, 0.33], "900 K": [-0.1, -0.09, 0.03, 0.31]}, "conductivity_mass_in_electron_masses": {"300 K": [0.5, 0.55, 0.73, 1.1], "600 K": [0.7, 0.71, 0.8, 1.2], "900 K": [0.86, 0.86, 0.91, 1.2]}, "seebeck_mass_in_electron_masses": {"300 K": [0.52, 0.57, 0.81, 1.2], "600 K": [0.76, 0.77, 0.87, 1.2], "900 K": [0.91, 0.91, 0.96, 1.1]}, "highest_power_factor_over_relaxation_time_1e10_W_per_m_K2_s": {"300 K": 4.2, "600 K": 13, "900 K": 23}, "doping_at_that_power_factor_per_cm3": {"300 K": 1e+20, "600 K": 3e+20, "900 K": 5e+20}, "seebeck_coefficient_at_that_power_factor_microvolt_per_K": {"300 K": 94, "600 K": 113, "900 K": 129}, "with_a_coefficient_of_at_least_100_microvolt_per_K": {"highest_power_factor_over_relaxation_time_1e10_W_per_m_K2_s": {"300 K": 4.2}, "doping_at_that_power_factor_per_cm3": {"300 K": 1e+20}, "seebeck_coefficient_at_that_power_factor_microvolt_per_K": {"300 K": 100}}, "gap_of_these_bands_eV": 0.08}, "structure": {"cell": {"a": 13.549, "b": 7.816, "c": 7.472}, "sites": [["Ag", "8b", 0.1654, 0.1611, 0], ["Sn", "4a", 0, 0.3297, 0.4764], ["Te", "4a", 0, 0.3265, 0.8597], ["Te", "8b", 0.1693, 0.17, 0.369]], "relaxed_in": "r²SCAN+rVV10", "starting_structure": "a calculated one from the Open Quantum Materials Database"}, "ground_state": {"method": "r²SCAN+rVV10", "program": "dft", "energy_above_hull_meV_per_atom": 48, "magnetic_order": "none"}, "notes_on_the_results": {"notes": ["The undoped crystal's own electrons and holes change the coefficient by 10 μV/K or more up to 10¹⁸ per cm³ at 300 K, up to 10¹⁹ at 600 K and up to 10²⁰ at 900 K, and the second set's often at heavier doping and lower temperature too. Those values, of which some even have their sign reversed, hang on the gap, and on giving electrons and holes the same relaxation time. r²SCAN usually makes a gap too narrow. HSE06 gives these bands a gap of 0.38 eV.", "The bands have a gap of 0.08 eV, against a gap of 0.26 eV without spin–orbit coupling. A narrow gap or an overlap can change much with the method, and these results with it.", "Within 0.3 eV of their top, the valence bands have maxima at a point near k = (0.03, 0.03, 0) (one valley, in one spin–orbit branch) and at a point near k = (0.1, 0, 0) (2 valleys, in one spin–orbit branch, 0.02 eV lower). Here k is in the reciprocal axes of the conventional cell. Valleys with a barrier of under 15 meV between them count as one. Where the coupling parts the spins, a valley that is named for a point may lie beside it.", "The highest power factor is sought among the dopings of 10¹⁷ to 10²¹ per cm³ that give the coefficient the carriers' own sign, and leave the Fermi level within 0.5 eV of the gap. At 300 K its coefficient is under 100 μV/K in size, so the carriers' own conduction of heat would leave a poor thermoelectric.", "The remaining notes are on the crystal's structure and ground state.", "Another structure of this formula, one built by analogy in space group Cc, lies 9 meV per atom below the crystal."]}, "run_times": {"this_property": ["r²SCAN single point, 2 runs (12 atoms): 14 s (3×3×3 k-mesh) and 23 s (90 k-points) on 4 vCPUs (AMD EPYC).", "r²SCAN single point with band energies (12 atoms, 72 k-points, bands at 76 k-points): 23 s on 16 vCPUs (AMD EPYC).", "r²SCAN single point with band energies, 2 runs (12 atoms, 72 k-points, bands at 4 k-points): 22 to 23 s each on 4 vCPUs (AMD EPYC).", "r²SCAN+SOC single point with band energies, 4 runs (12 atoms, 60 k-points): from 38 s (bands at 24 k-points) to 71 s (bands at 99 k-points) on 16 vCPUs (AMD EPYC), summing to 3.5 min.", "BoltzTraP2, band interpolation and Boltzmann transport (12 atoms, 14 bands, 155 irreducible k-points): 6 s on 4 vCPUs (Intel Xeon).", "BoltzTraP2, band interpolation and search for valleys (12 atoms, 14 bands, 155 irreducible k-points): 5 s on 4 vCPUs (Intel Xeon).", "Together these used 69 vCPU-minutes."]}}